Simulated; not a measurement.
{"formula": "Y6InSi2Se3", "space_group": "C2/m", "property": "Bader charges", "method": {"name": "r²SCAN+rVV10, with Bader's analysis of the density", "program": "our DFT code", "known_error": "In our tests on over 100 crystals, our DFT code's and VASP's mean charges of an element differed by 0.01 e in the median, and by about 0.3 e at most, in perchlorates, where our DFT code's match a calculation with all the electrons."}, "notes": ["Sites are numbered by element in the order of the structure's list, and are given only where an element's atoms differ by 0.05 e or more.", "A Bader charge is not an oxidation state: in a salt it's usually smaller, and in an alloy it also counts how the atoms share the space.", "Our own script averages the atoms' charges, and gives any maximum of the density on a bond between two like atoms of a non-metal or metalloid to those atoms.", "Electrons between the atoms, as in an electride, count as an atom's unless the density has a maximum there."], "values": {"mean_charges_e": {"Y": 1.7, "In": -1.56, "Si": -2.08, "Se": -1.5}, "charges_of_unlike_sites_e": {"Y1": 1.71, "Y2": 1.73, "Y3": 1.66}, "mean_basin_volumes_Å3": {"Y": 16.4, "In": 36.9, "Si": 34.6, "Se": 32.4}}, "structure": {"cell": {"a": 18.293, "b": 4.094, "c": 8.408, "beta": 106.67}, "sites": [["Y", "4i", 0.171, 0, 0.0901], ["Y", "4i", 0.1718, 0, 0.5695], ["Y", "4i", 0.4997, 0, 0.7368], ["In", "2a", 0, 0, 0], ["Si", "4i", 0.3362, 0, 0.6748], ["Se", "2c", 0, 0, 0.5], ["Se", "4i", 0.3331, 0, 0.1727]], "relaxed_in": "r²SCAN+rVV10", "starting_structure": "a calculated one from the Alexandria database"}, "ground_state": {"method": "r²SCAN+rVV10", "program": "our DFT code", "energy_above_hull_meV_per_atom": 100, "magnetic_order": "none"}, "run_times": {"this_property": ["Our DFT code, r²SCAN+rVV10 single point with Bader charges (12 atoms, 288 k-points): 50 s on 16 vCPUs (Intel Xeon)."]}}